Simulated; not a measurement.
{"material": "A free film of wurtzite (P6₃mc) GaN with (10-10) faces, 6 layers of cations thick, in a 2×1 cell, at its crystal's own lattice, bare", "series": ["A free film of wurtzite (P6₃mc) GaN with (10-10) faces, 6 layers of cations thick, at its crystal's own lattice, bare. What changes is the cell, in which a larger one allows more reconstructions.", "A free film of wurtzite (P6₃mc) GaN with (10-10) faces, 6 layers of cations thick, in a 2×1 cell, at its crystal's own lattice, with both faces ended alike. What changes is the ending.", "A free film of a compound in the phase wurtzite (P6₃mc) with (10-10) faces, 6 layers of cations thick, in a 2×1 cell, at its crystal's own lattice, bare. What changes is the compound."], "method": "Plane-wave PAW DFT in VASP 6.6.1, with static nuclei and a 600 eV cutoff, on a neutral periodic film of Ga24N24 with 14 Å of vacuum and a dipole correction. It was cut from the crystal's r²SCAN+rVV10 structure (indexed on a cell of 3.185, 3.185 and 5.188 Å at 90.0°, 90.0° and 120.0°), with a face of 6.369 × 5.188 Å at 90.0°. Energies are on a 3×2 k-mesh that is shifted off Γ. Levels are on a 3×4 one with Γ, which can miss a band's edge, and so are HSE06's energies, as differences from r²SCAN+rVV10's. One-shot HSE06 is HSE06's energy and levels on r²SCAN+rVV10's orbitals, without self-consistency. There is no vibrational energy, substrate or electrode. The learned potential PET-MAD, with an electrostatic term of ours, relaxed 344 arrangements of a face on 2 cuts of the crystal, with the inside held, and then 19 whole films. With its steps, r²SCAN+rVV10 relaxed 1 structure. No larger cell was searched, and no other phase unless the film fell into it. Every atom was free, with no symmetry. The other functionals' values are single points on that structure and on its crystal's. By our own marks, a film keeps its phase if at most a twentieth of its middle layers' bonds break, as few are new, and as vectors they lie within 0.28 Å of the crystal's on average. A bond that moves by over 1.2 Å counts as broken.", "known_errors": ["r²SCAN+rVV10's bare surface energies, as means over Wulff shapes, against 17 measured on oxides, nearly all by calorimetry on powders: 28% off on average (our mark is 25%), and 7 are too large in size; the changes between them are 79% off (mark 50%), and 37 of 49 go the right way. This missed our marks. The measurements disagree too: monoclinic ZrO2 has 3.45 J/m² by its heat of solution (Radha et al., 2009), and 1.93 by that of adsorbing water (Drazin and Castro, 2015).", "r²SCAN+rVV10's shifts of the outer atoms, against 18 from diffraction on TiO2, Al2O3, MgO and ZnO: 64% off on average (our mark is 40%), and 12 are too large in size; 16 of 18 have the right sign. This missed our marks.", "The crystals' ionisation energies in HSE06, one-shot or self-consistent, against 9 from photoemission on oxides and GaN: 7% off on average (our mark is 10%), and 3 are too large in size; the changes between them are 71% off (mark 50%), and 24 of 27 go the right way. This missed our marks.", "A search with twice the effort, from another seed, found a lower form, by over 0.02 J/m², in 0 of 40 bare films that keep their phase. The largest gain was 0.00 J/m², or 0% of their mean surface energy.", "The records give the forms so found, but a film with no such start may have missed as much.", "In PBEsol, Quantum ESPRESSO's energies for each area differ from VASP's by 1.1% on average, in 82 of our bare films.", "On average over the 22 of our bare GaN films that had both, one-shot HSE06 differs from self-consistent HSE06 by 0.2% in the energy for each area, +0.15 eV (+2.4%) in the ionisation energy and -0.00 eV (-0.1%) in the gap."], "thickness_at_the_crystal's_density_nm": 1.65, "r²SCAN+rVV10_phase": "Of the 48 bonds that its middle has as cut, it has broken 0, and it has made 0 new. As vectors they lie 0.02 Å from the crystal's. The coordination there is 4.0. So it keeps its phase.", "energies": {"about": "The film's energy over that of its crystal, for the area of its two faces, so it's their mean.", "surface_energy_J_per_m2": {"r²SCAN+rVV10": 2.095, "r²SCAN": 1.875, "PBEsol": 1.771, "LDA": 1.915, "one-shot HSE06": 1.791, "spread_as_percent_of_the_main_value": 15}, "the_compound's_usual_phase": "wurtzite (P6₃mc)", "the_film's_energy_over_that_phase's_crystal_meV_per_cation": {"r²SCAN+rVV10": 360.1, "r²SCAN": 322.3, "PBEsol": 304.4, "LDA": 329.2, "one-shot HSE06": 307.9}}, "r²SCAN+rVV10_stress": {"about": "The film's stress beyond its crystal's, as the mean of its two faces. It's positive where a face would shrink, and x is along the cell's first axis.", "surface_stress_N_per_m": {"xx": -1.96, "yy": -1.14, "xy": 0.0}}, "r²SCAN+rVV10_polarisation": {"cations'_mean_shift_against_the_anions_along_x_y_and_the_normal_A": {"in_the_crystal": [0.0, 0.64, 0.0], "in_the_film's_middle": [0.0, 0.641, 0.0]}, "about_that_shift": "The film's is the crystal's, plus the mean change in each middle cation's offset from the centre of the 5 anions that are its nearest in the unstrained crystal.", "that_shift_in_the_middle_along_the_crystal's_as_percent_of_it": 100}, "levels_eV": {"the_top's_vacuum_over_the_bottom's": {"r²SCAN+rVV10": 0.0, "r²SCAN": 0.0, "PBEsol": 0.0, "LDA": 0.0}, "about_the_edges": "Against the vacuum beside each face. The film's own edges are its last filled and first empty levels, wherever in the film they lie. The crystal's edges are those of the bulk, placed by the mean potential at the middle layers' cations, so they leave out surface states and confinement.", "the_film's_own_edges": {"r²SCAN+rVV10": {"top": {"ionisation_energy": 5.92, "electron_affinity": 3.95}, "bottom": {"ionisation_energy": 5.92, "electron_affinity": 3.95}, "gap": 1.97}, "one-shot HSE06": {"top": {"ionisation_energy": 6.5, "electron_affinity": 3.63}, "bottom": {"ionisation_energy": 6.5, "electron_affinity": 3.63}, "gap": 2.87}}, "the_crystal's_edges": {"r²SCAN+rVV10": {"top": {"ionisation_energy": 6.05, "electron_affinity": 3.77}, "bottom": {"ionisation_energy": 6.05, "electron_affinity": 3.77}, "gap": 2.28}, "one-shot HSE06": {"top": {"ionisation_energy": 6.6, "electron_affinity": 3.44}, "bottom": {"ionisation_energy": 6.6, "electron_affinity": 3.44}, "gap": 3.16}}}, "r²SCAN+rVV10_structure": {"about": "Coordinations are Hoppe's effective ones, with their weighted bond lengths. An anion's charge is Bader's, with its hydrogens'. A face's anions are those down to 1.2 Å under its outer layer of cations.", "space_group_within_0.05_A": "Pmc2_1", "its_cut_leaves_two_like_faces": true, "the_crystal": {"coordination": 4.0, "bond_A": 1.949, "bader_charge_e": 1.62, "anions": ["4 N on 4 cations at 1.95 Å, -1.62 e"]}, "layers_of_cations_from_the_top": {"coordination": [3.4, 4.0, 4.0, 4.0, 4.0, 3.4], "bond_A": [1.902, 1.95, 1.948, 1.948, 1.95, 1.902], "bader_charge_e": [1.57, 1.61, 1.62, 1.62, 1.61, 1.57]}, "spacings_between_them_A": [2.683, 2.744, 2.75, 2.744, 2.683], "their_changes_from_the_crystal's_percent": [-2.7, -0.5, -0.3, -0.5, -2.7], "each_face's_anions_and_any_foreign_ones_inside": {"top": ["2 N on 3 cations at 1.86 Å, -1.54 e", "2 N on 4 cations at 1.94 Å, -1.59 e"], "bottom": ["2 N on 3 cations at 1.86 Å, -1.54 e", "2 N on 4 cations at 1.94 Å, -1.59 e"]}, "cell_A": [[6.369, 0.0, 0.0], [0.0, 5.188, 0.0], [0.0, 0.0, 28.7]], "fractional_positions": {"N": "0.0001 0.8744 0.7555; 0.5001 0.8744 0.7555; 0.7500 0.3691 0.7246; 0.2500 0.3691 0.7246; 0.7500 0.8744 0.6601; 0.2500 0.8744 0.6601; 0.0000 0.3720 0.6280; 0.5000 0.3719 0.6280; 0.9998 0.8723 0.5640; 0.4998 0.8723 0.5640; 0.2498 0.3718 0.5320; 0.7498 0.3718 0.5320; 0.2497 0.8718 0.4680; 0.7497 0.8717 0.4680; 0.9997 0.3722 0.4360; 0.4997 0.3722 0.4360; 0.4996 0.8719 0.3720; 0.9996 0.8719 0.3720; 0.2496 0.3743 0.3399; 0.7496 0.3743 0.3399; 0.2495 0.8688 0.2755; 0.7495 0.8688 0.2754; 0.4995 0.3741 0.2445; 0.9995 0.3741 0.2445", "Ga": "0.5000 0.5282 0.7466; 0.0000 0.5282 0.7466; 0.7501 0.9932 0.7274; 0.2501 0.9932 0.7274; 0.2500 0.5003 0.6585; 0.7500 0.5003 0.6585; 0.0000 0.9940 0.6286; 0.5001 0.9940 0.6286; 0.9998 0.4961 0.5637; 0.4998 0.4961 0.5637; 0.2498 0.9949 0.5322; 0.7498 0.9949 0.5322; 0.2497 0.4949 0.4678; 0.7497 0.4949 0.4678; 0.9997 0.9960 0.4363; 0.4997 0.9960 0.4363; 0.9996 0.4939 0.3714; 0.4996 0.4939 0.3714; 0.2496 0.0001 0.3415; 0.7496 0.0001 0.3415; 0.2495 0.4929 0.2726; 0.7495 0.4929 0.2726; 0.9995 0.0279 0.2534; 0.4995 0.0279 0.2534"}}, "run_times": ["a crystal's r²SCAN+rVV10 relaxation in VASP, with steps from PET-MAD (4 atoms): 391 s on 8 vCPUs (AMD EPYC).", "a search of the faces with the learned potential PET-MAD, 6 runs (24 to 48 atoms): 91 to 303 s each on 16 vCPUs (AMD EPYC, Intel Xeon).", "a film's r²SCAN+rVV10 relaxation in VASP, with steps from PET-MAD, 3 runs (24 to 48 atoms): 318 to 864 s each on 16 vCPUs (AMD EPYC, Intel Xeon).", "relaxations with the learned potential PET-MAD, 3 runs (24 to 48 atoms): 16 to 24 s each on 8 vCPUs (AMD EPYC, Intel Xeon).", "a film's single points in VASP, in r²SCAN+rVV10, r²SCAN, PBEsol and the LDA, with Bader's charges by critic2 (48 atoms): 1,182 s on 16 vCPUs (AMD EPYC).", "a film's one-shot HSE06 single point in VASP, after one in r²SCAN+rVV10 (48 atoms): 1,491 s on 16 vCPUs (Intel Xeon).", "a crystal's single points in VASP, in r²SCAN+rVV10, r²SCAN, PBEsol and the LDA, with Bader's charges by critic2, 2 runs (4 to 8 atoms): 254 to 286 s each on 8 vCPUs (AMD EPYC).", "a crystal's one-shot HSE06 single point in VASP, after one in r²SCAN+rVV10 (8 atoms): 245 s on 16 vCPUs (Intel Xeon).", "a crystal's one-shot HSE06 single point in VASP, after one in r²SCAN+rVV10 (4 atoms): 320 s on 8 vCPUs (AMD EPYC)."]}